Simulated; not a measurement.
{"formula": "WB2", "space_group": "P6_3/mmc", "property": "relaxed structure and ground state", "method": {"name": "r²SCAN", "program": "dft", "spin_orbit_shift_from": {"band gap": "r²SCAN+SOC", "formation energy": "r²SCAN+SOC"}, "in_general": "The crystal is relaxed with density functional theory in a plane-wave PAW code, using r²SCAN, a meta-GGA functional, with spin. DFT starts from a learned potential's guess (PET-MAD or PET-OMat) where that lies near the starting structure, and from the starting structure too where the guess goes far. A few collinear magnetic orders are tried wherever a moment survives, and the relaxation keeps the starting symmetry unless such an order lowers it. All this is at 0 K, for perfectly ordered crystals, without zero-point energy, spin–orbit coupling, a Hubbard U or long-range dispersion forces.", "caveats": ["This compound was long called W₂B₅, but is now known to be W₂B₄."]}, "structure": {"cell": {"a": 3.01, "c": 13.971}, "sites": [["W", "4f", "1/3", "2/3", 0.6354], ["B", "2b", 0, 0, 0.25], ["B", "2c", "1/3", "2/3", 0.25], ["B", "4f", "1/3", "2/3", 0.0232]], "relaxed_in": "r²SCAN", "starting_structure": "a calculated one from the Materials Project", "before_relaxation": {"space_group": "P6_3/mmc", "cell": {"a": 3.015, "c": 13.957}, "sites": [["W", "4f", "1/3", "2/3", 0.6356], ["B", "2b", 0, 0, 0.25], ["B", "2c", "1/3", "2/3", 0.25], ["B", "4f", "1/3", "2/3", 0.0233]]}}, "values": {"volume_Å3_per_atom": 9.13, "density_g_per_cm3": 12.45, "formation_energy_eV_per_atom": -0.334, "cohesive_energy_eV_per_atom": 7.12, "band_gap_eV": 0.0, "formation_energy_with_spin_orbit_eV_per_atom": -0.31, "band_gap_with_spin_orbit_eV": 0.0, "magnetic_order": "none"}, "measured": ["Measured at an unlisted temperature: a = 2.983 Å and c = 13.879 Å (Arkiv foer Kemi 30, 115, 1969; COD 1510852). The relaxed volume is 2.5% larger. In the measured cell, the relaxed fractional coordinates put every atom within 0.04 Å of its measured place."], "notes_on_the_results": {"notes": ["Relaxed WB₂: space group P6_3/mmc, 12 atoms in the primitive cell, 9.13 Å³ per atom, 12.45 g/cm³", "Neighbours: W has 10 B (1 at 2.22, 3 at 2.34 and 6 at 2.36 Å) and 7 W (6 at 3.01 and 1 at 3.20 Å). B1 has 3 B at 1.74 Å and 6 W at 2.36 Å. B2 has 3 B at 1.74 Å and 6 W at 2.36 Å. B3 has 3 B at 1.85 Å and 4 W (1 at 2.22 and 3 at 2.34 Å).", "Formation energy: −0.334 eV per atom, from bcc W (space group Im-3m) and α-rhombohedral B (space group R-3m).", "Magnetism: no moments. No lower state came from starting with parallel spins.", "Band gap (r²SCAN): none, so it is a metal. The density of states at the Fermi level, averaged over about 0.1 eV, is 0.25 per eV per atom.", "In r²SCAN it is a metal with spin–orbit coupling and without it. The coupling hardly changes the density of states at the Fermi level.", "In r²SCAN the coupling raises the formation energy by 0.024 eV per atom, to −0.310."]}, "run_times": {"this_calculation": ["The learned potential PET-MAD, first guess at the structure, which DFT may not use (12 atoms): 14 s on 4 vCPUs (Intel Xeon).", "r²SCAN single point, 5 runs (12 atoms): from 4 s (432 k-points, light settings) to 7 s (1,024 k-points) on 4 vCPUs (AMD EPYC), summing to 28 s.", "r²SCAN relaxation, 2 runs (12 atoms): 5 s (1,024 k-points, 5 steps) and 10 s (432 k-points, 6 steps) on 16 vCPUs.", "r²SCAN single point with band energies (12 atoms, 507 k-points, bands at 174 k-points): 4 s on 16 vCPUs (AMD EPYC).", "r²SCAN single point with density of states (12 atoms, 300 k-points, 2,400-point k-mesh for the density of states): 7 s on 4 vCPUs (AMD EPYC).", "r²SCAN+SOC single point with density of states (12 atoms, 300 k-points, 2,400-point k-mesh for the density of states): 25 s on 16 vCPUs (AMD EPYC).", "Together these used 15 vCPU-minutes."]}}